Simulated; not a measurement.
{"material": "I4/mcm CuAl₂(110) on I4/mcm Ta₂Ni(110)", "family": "joints between two conductors", "design": {"substrate": "Ta2Ni", "film": "CuAl2", "fit": 1}, "method": "One abrupt interface between two stoichiometric slabs in vacuum, at 0 K, with the film strained to the substrate. Indices are on the axes of each space group's standard setting. Each crystal was relaxed beforehand in r²SCAN+rVV10 in VASP. The learned potential PET-MAD ranked its faces and endings, and with D3 chose the arrangement, and but for magnetic metals and some other magnets set the film's thinning and inner displacements and each slab's far face, which DFT holds as they are. r²SCAN+rVV10 in our DFT code (PAW, 480 eV, dipole correction) relaxed up to 6 Å on each side of the interface, and the same atoms of each slab alone, for up to three pairs of endings. The values are those of the pair with the highest work of separation less the cost of its two cuts, which is the potential's less what the bare slabs gain in DFT.", "check_against_measurements": {"summary": "The works were compared with published values for 30 pairs. The 6 pairs of solid elements, whose values rest on estimated surface energies, were 0.27 J/m² off (root mean square), but the 24 of a metal on a carbide, nitride or boride, mostly measured as liquid drops and then raised by 28% (the median by which the solid metals' calculated surface energies exceed their liquids' measured surface tensions), were 1.3 J/m² too high on average, and their differences hardly beat predicting none (1.15 against 1.26 J/m²). The work functions of 41 faces, nearly all of elements, were 0.31 eV off, and 0.11 eV too low on average. Works between other compounds, and the distance, are unchecked. About a fifth of the library was added after this comparison: most of its magnets, ordered alloys and semimetals, every crystal of over 24 atoms, and those with Pr, Nd or a noble gas.", "properties": {"work of separation": {"bar": "missed, with an error in a change of 1.18 J/m², against a bar of 0.45 and 1.44 for predicting no change", "least_change_taken_as_resolved": "1.45 J/m²"}, "contact potential": {"bar": "missed, with an error in a change of 0.41 eV, against a bar of 0.30 and 0.82 for predicting no change", "least_change_taken_as_resolved": "0.45 eV"}}}, "warnings": ["Nothing tests how far the two crystals would react in time, or whether this interface could be grown. Other faces, endings or oxygen contents can give very different values."], "substrate": {"formula": "Ta2Ni", "space_group": "I4/mcm", "lattice_lengths_A": [6.167, 6.167, 4.831], "face": "(110)", "cells_in_the_ending": 1, "outer_planes_before_relaxing": "Ta₂, Ta at 1.4 Å, Ni₂ at 2.2 Å, Ta at 3.0 Å", "on_the_relaxed_bare_face": "each element's outermost atom lies at a depth of 0.0 Å for Ta and 2.1 Å for Ni", "bare_work_function_eV": 3.96}, "film": {"formula": "CuAl2", "space_group": "I4/mcm", "lattice_lengths_A": [5.99, 5.99, 4.791], "face": "(110)", "cells_in_the_ending": 1, "outer_planes_before_relaxing": "Al, Cu₂ at 0.8 Å, Al at 1.5 Å, Al₂ at 2.9 Å", "on_the_relaxed_bare_face": "each element's outermost atom lies at a depth of 0.0 Å for Al and 0.4 Å for Cu", "note": "The lattice lengths are the unstrained crystal's, and the bare levels the strained film's.", "bare_work_function_eV": 4.49}, "fit": "1 cell of CuAl₂(110) on 1 of Ta₂Ni(110), with [001] along [001], in 21.1 Å² and 36 atoms; the film is strained by +2.9% and +0.8% in the plane and −1.4% along its normal", "values": {"work_of_separation_J_per_m2": 4.81, "shortest_distance_across_A": 2.69, "contact_potential_eV": 0.52}, "standard_errors": {"work_of_separation_J_per_m2": 0.16, "contact_potential_eV": 0.16, "shortest_distance_across_A": 0.18}, "definitions": {"work_of_separation_J_per_m2": "The energy to part the interface into two relaxed slabs, with the film still strained.", "shortest_distance_across_A": "The shortest distance between an atom of the substrate and one of the film.", "contact_potential_eV": "The film's work function less the substrate's, on the bare faces that join.", "standard_errors": "Rough allowances for tied endings, a field in a slab, charge in r²SCAN's bands or a semimetal's gap on the k-mesh. They aren't statistical, and leave out the method's own error."}, "search": ["the learned potential PET-MAD, with D3's dispersion, relaxed 48 placings of 6 pairs of endings, and has a work of separation of 4.97 J/m² for this one", "Ta₂Ni ends, before relaxing and in one cell of its face, in Ta₂, Ta at 1.4 Å, Ni₂ at 2.2 Å, Ta at 3.0 Å", "CuAl₂ ends, before relaxing and in one cell of its face, in Al, Cu₂ at 0.8 Å, Al at 1.5 Å, Al₂ at 2.9 Å"], "other_endings": ["in the same DFT with Ta₂Ni ending in Ni₂, Ta at 0.8 Å, Ta₂ at 2.2 Å and CuAl₂ ending in Al₂, Al at 1.3 Å, Cu₂ at 2.1 Å, Al at 2.9 Å, which ranks 0.14 J/m² behind: contact potential +0.20 eV and work of separation 4.84 J/m², with a bare work function of 4.36 eV for Ta₂Ni, a bare work function of 4.56 eV for CuAl₂ and Al–Ni nearest across (its joined cell's furthest atom, of Al, moved 1.09 Å)", "in the same DFT with Ta₂Ni ending in Ta, Ni₂ at 0.8 Å, Ta at 1.6 Å, Ta₂ at 3.0 Å and CuAl₂ ending in Al₂, Al at 1.3 Å, Cu₂ at 2.1 Å, Al at 2.9 Å, which ranks 0.30 J/m² behind: contact potential +0.54 eV and work of separation 4.50 J/m², with a bare work function of 4.01 eV for Ta₂Ni, a bare work function of 4.56 eV for CuAl₂ and Al–Ni nearest across (its joined cell's furthest atom, of Al, moved 0.43 Å)", "another pair of endings ties with the first, in this ranking or in the potential's alone, so its values could have come first"], "bonding": "shortest distance across 2.69 Å (Al–Ta, the film's atom first); contacts within 1.17 times their covalent radii and 0.7 Å of both atoms' shortest: Al–Ta 42.7 per nm² at 2.69–3.27 Å, Cu–Ta 19.0 per nm² at 2.73–2.74 Å", "structure": {"cell_A": [[4.831, 0.0, 0.0], [2.416, 4.36, 0.0], [0.0, 0.0, 38.4]], "symbols": "Ta Ni Ni Ta Ta Ta Ta Ni Ni Ta Ta Ta Ta Ni Ni Ta Ta Ta Al Al Al Cu Cu Al Al Al Al Cu Cu Al Al Al Al Cu Cu Al", "substrate_atoms": 18, "positions_from_the_learned_potential_A": [[2.41, 2.18, 7.26], [3.62, 0.0, 7.71], [1.21, 0.0, 7.71], [4.83, 2.18, 8.59], [2.41, 3.57, 9.92], [2.41, 0.8, 9.92], [4.83, 2.18, 11.3], [3.62, 4.36, 12.07], [6.04, 4.36, 12.07], [2.42, 2.18, 12.86], [4.83, 3.56, 14.24], [4.83, 0.8, 14.24], [2.41, 2.18, 15.63], [6.04, 4.36, 16.41], [3.62, 4.36, 16.41], [4.83, 2.18, 17.16], [2.41, 3.54, 18.54], [2.41, 0.81, 18.54], [4.84, 3.56, 31.14], [4.84, 0.79, 31.14], [2.42, 2.18, 29.85], [6.05, 4.36, 29.04], [3.63, 4.36, 29.05], [4.84, 2.18, 28.37], [2.43, 3.54, 26.98], [2.42, 0.82, 26.98], [4.84, 2.17, 25.65], [3.63, 4.35, 24.92], [6.05, 4.35, 24.92], [2.43, 2.17, 24.09], [4.84, 3.54, 22.87], [4.84, 0.81, 22.87], [2.41, 2.18, 21.29], [6.04, 4.36, 20.86], [3.62, 4.36, 20.86], [4.83, 2.17, 19.84]], "relaxed_positions_A": [[2.41, 2.18, 7.26], [3.62, 0.0, 7.71], [1.21, 0.0, 7.71], [4.83, 2.18, 8.59], [2.41, 3.57, 9.92], [2.41, 0.8, 9.92], [4.83, 2.18, 11.3], [3.62, 4.36, 12.07], [6.04, 4.36, 12.07], [2.42, 2.18, 12.86], [4.84, 3.56, 14.25], [4.83, 0.8, 14.25], [2.42, 2.18, 15.64], [6.04, 4.36, 16.43], [3.62, 4.36, 16.42], [4.83, 2.18, 17.23], [2.42, 3.56, 18.58], [2.41, 0.8, 18.58], [4.83, 3.56, 31.19], [4.83, 0.8, 31.19], [2.42, 2.18, 29.9], [6.04, 4.36, 29.09], [3.62, 4.36, 29.09], [4.83, 2.18, 28.42], [2.42, 3.54, 27.02], [2.42, 0.82, 27.02], [4.84, 2.17, 25.7], [3.63, 4.35, 24.98], [6.04, 4.35, 24.98], [2.42, 2.17, 24.18], [4.84, 3.56, 22.92], [4.83, 0.79, 22.92], [2.42, 2.18, 21.41], [6.04, 4.36, 20.89], [3.63, 4.36, 20.9], [4.83, 2.18, 19.92]], "largest_force_eV_per_A": 0.015}, "run_times": ["structure search with the learned potential PET-MAD and D3 (36 atoms): 108 s on 16 vCPUs (Intel Xeon).", "r²SCAN+rVV10 relaxation of a slab in our DFT code, 8 runs (18 to 36 atoms): 21 to 110 s each on 16 vCPUs (AMD EPYC, Intel Xeon).", "r²SCAN+rVV10 single point of a slab in our DFT code, 8 runs (18 to 36 atoms): 16 to 81 s each on 16 vCPUs (AMD EPYC, Intel Xeon)."]}